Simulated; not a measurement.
{"formula": "NbIBrCl2", "space_group": "Immm", "property": "refractive index and optical absorption", "method": {"name": "r²SCAN+rVV10 by independent particles, moved to HSE06's gap, without excitons, local fields, phonons or spin–orbit coupling", "program": "dft", "known_error": "In our tests on 54 crystals with direct gaps over 1.2 eV, it missed the refractive index measured below the gap by 3% on average, while Abbe numbers were about a quarter too high, and absorption near the edge was often only half the measured."}, "notes": ["Local fields would lower the index and the absorption most for light polarised perpendicular to its chains. If p, d or f levels of I form a band edge, spin–orbit coupling mixes them, which can brighten a weak or forbidden transition, though not one that parity forbids, and can shrink the spread between polarisations.", "The onsets share the error of HSE06's gap. We have no test on such crystals, and in our tests on other compounds of early transition metals HSE06 was usually wider than the measured gap, mostly an edge of absorption, by 0.4 to 1.0 eV.", "The remaining notes are on the crystal's structure and ground state.", "The gap of a halide in r²SCAN+rVV10 is typically 25 to 35% too narrow, by our tests."], "caution": "Some of these results are doubtful; see the notes after them.", "values": {"refractive_index_at_long_wavelengths": 2.41, "electronic_permittivity": 5.82, "refractive_index_at_589_nm": 2.7, "refractive_index_at_589_nm_by_polarisation": {"along a": 2.92, "along b": 2.66, "along c": 2.5}, "birefringence_at_long_wavelengths": 0.28, "birefringence_at_589_nm": 0.414, "abbe_number": null, "onset_of_direct_absorption_at_1_per_μm_eV": 2.0, "onset_above_band_gap_eV": 0.04, "onset_of_direct_absorption_at_10_per_μm_eV": 2.6, "direct_absorption_at_589_nm_per_μm": 1.2, "efficiency_of_an_ideal_solar_cell_0.5_μm_thick_by_direct_absorption_percent": 19.7}, "structure": {"cell": {"a": 7.35, "b": 8.098, "c": 9.613}, "sites": [["Nb", "4e", 0.2926, 0, 0], ["I", "4i", 0, 0, 0.2026], ["Br", "4j", 0.5, 0, 0.2158], ["Cl", "8n", 0.2639, 0.2847, 0]], "relaxed_in": "r²SCAN+rVV10", "starting_structure": "a calculated one from the Open Quantum Materials Database"}, "ground_state": {"method": "r²SCAN+rVV10", "program": "dft", "energy_above_hull_meV_per_atom": 3, "magnetic_order": "none"}, "notes_on_the_results": {"notes": ["Every transition is moved up by 0.72 eV, which makes the least direct gap 1.96 eV, as in HSE06. That is also its band gap.", "The transition across r²SCAN+rVV10's least direct gap, at Γ, is weak: its Kane energy 2|p|²/m is 0.07 eV, as a mean over polarisations (0.00 along a, 0.22 along b and 0.00 along c). The first transition at that point whose mean Kane energy is 1 eV or more lies 1.36 eV higher.", "Some polarisation reaches 1 per μm at 1.96 eV, and at 2.41 eV all of them do, a spread of 0.45 eV. By axis, it is first reached at 2.41 eV along a, 1.96 eV along b and 2.02 eV along c. In between, the strongest absorption falls back to 0.64 per μm, at 2.16 eV.", "Up to 9 eV, the mean ε₂, smoothed by 0.1 eV, has 5 peaks, of which the lowest in energy and the most prominent are 12 at 3.4 eV, 4.4 at 4.0 eV, 6.5 at 5.0 eV and 5.3 at 6.4 eV.", "Light of 589 nm lies above the direct gap, so the index there is the real part of a complex one, which we haven't tested and which can change fast with the wavelength. The mean index rises by 0.4441 from 656 to 486 nm, for an Abbe number of 3.8, which doesn't count, since the crystal absorbs at or near those wavelengths.", "Sunlight (AM1.5G) offers 15.5 mA/cm² above the band gap of 1.96 eV, of which a film 500 nm thick on a mirror, with no reflection at its front, absorbs 12.9. With only the radiative loss of a perfect absorber with that gap, a film's efficiency would be 19.7%.", "Spin–orbit coupling, which is left out, narrows the least direct gap by 0.10 eV, and may move the onsets by as much."]}, "run_times": {"this_property": ["HSE06 single point with band energies (10 atoms, 4×4×4 k-mesh, bands at 1 k-point): 17 s on 16 vCPUs (Intel Xeon).", "r²SCAN+rVV10 single point with independent-particle optics (10 atoms, 4×4×4 k-mesh, 112 bands, k·p interpolation between the k-points): 78 s on 4 vCPUs (Intel Xeon).", "r²SCAN+rVV10 single point with independent-particle optics (10 atoms, 4×4×4 k-mesh, 1 k-point for the optics, 27 empty bands): 40 s on 4 vCPUs (Intel Xeon).", "Together these used 12 vCPU-minutes."]}}